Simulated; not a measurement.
{"material": "AlN with In on 16.7% of the cation sites, as a (0001) film at -3% biaxial strain", "wanted": "its permittivity, stiffness and piezoelectric constants", "series": ["AlN with 8 X on cation sites, in a cell of 48 formula units, as a film at -3% strain: the element X changes", "AlN with n In on cation sites, in a cell of 48 formula units, as a film at -3% strain: the number n changes", "AlN with 8 In on cation sites, in a cell of 48 formula units, as a film: the strain changes"], "method": "Plane-wave PAW DFT in our DFT code, at 0 K, in a neutral periodic cell of 48 formula units, Al40In8N48, with a smooth cutoff centred at 570 eV (510 in HSE06). Structures were searched with the learned potential PET-MAD, and relaxed on the forces of r²SCAN+rVV10. The cations are in one fixed quasi-random arrangement. The film is a bulk cell with no surfaces, whose plane is held at this strain from the same composition's stress-free wurtzite phase (positive is tensile). Its height is free. Values in r²SCAN, PBEsol and LDA are each relaxed again in that functional, on its own lattice. Gaps are between the last filled and the first empty level on four k-points that include Γ, after a search for lower electronic states, and HSE06's are on the r²SCAN+rVV10 structures. Optical permittivities and Born charges are by perturbation theory, on k-points that our DFT code refines. The ions' harmonic response, the stiffness and the Berry phases are by finite differences on the k-point (¼, ¼, ¼).", "definitions": "Permittivities are relative and at fixed strain, stiffnesses are at fixed field, and piezoelectric constants are the proper ones. All are those of one domain, with no part from moving walls, hopping defects or a change of phase. Axis 3 is c, from a cation to the anion that it bonds along c, and the tensors are averaged about it. d33f = e33/C33 and e31f = e31 − e33·C13/C33 are a clamped film's, kt² = e33²/(e33² + ε₀·ε33·C33), and the sound speed is the longitudinal one at open circuit. Stiffnesses are the slopes of the stress in the strained state, and C13 is that of σ3. The effective polar frequency is that at which one vibration with all the Born charges' strength would give the ions' part of the permittivity. The shifts are means along axis 3, for a field or a strain along it, and linearity is tested only there. Coordinations are Hoppe's effective ones.", "known_errors": ["Mean errors of r²SCAN+rVV10 against measurements at room temperature, with marks that were set beforehand: undoped wurtzites' stiffness, 5% on 15 values (mark 10%); undoped wurtzites' piezoelectric constants, 17% on 6 values (mark 20%); undoped wurtzites' static permittivity, 8% on 5 values (mark 15%); AlScN's stiffness, 5% on 14 values (mark 10%) and 8% on 6 changes with doping (mark 50%); AlScN's piezoelectric constants e, 10% on 11 values (mark 20%) and 22% on 2 changes with doping (mark 50%); AlScN's piezoelectric constants d, 13% on 7 values (mark 30%); d33 in wurtzite alloys other than AlScN, 57% on 4 values (mark 30%), which misses; their gain in d33, 37% on 6 changes with doping (mark 50%); AlN alloys' coupling, 36% on 7 values (mark 30%) and 65% on 2 changes with doping (mark 50%), which misses; AlN alloys' sound speed, 6% on 5 values (mark 7%) and 20% on 3 changes with doping (mark 50%); AlN alloys' static permittivity, 19% on 8 values (mark 20%); wurtzites' optical permittivity, 12% on 11 values (mark 10%) and 37% on 5 changes with doping (mark 50%), which misses.", "For AlN and its alloys alone, the sizes were off by these amounts: static permittivity −35 to +15% (9 values); constants e −13 to +24% (14 values); constants d −22 to +28% (9 values); coupling −4 to +94% (7 values); stiffness −16 to +14% (19 values); optical permittivity −6 to −3% (3 values).", "Most alloys' measured values are films' or resonators', and laboratories differ by up to about half, so that error may not all be the method's. Strained films, GaN's piezoelectric constants and hosts other than AlN, GaN and ZnO weren't checked against measurements.", "Against denser k-meshes, in three alloys, the semilocal permittivities, stiffnesses and e33 moved by 0.2% at most, and the shears' e by under 2%.", "In 8 polar cells VASP, along our DFT code's patterns of shifts, differed on average by 12.6% in the ions' part of ε33, 1.2% in e33 and 0.3% in C33.", "In 12 nitride alloys, the standard deviation between two or three quasi-random arrangements was 0 to 8% in e33, 1 to 12% in d33f and 0 to 5% in ε33."], "phases": {"wurtzite": {"static_permittivity_33": {"r²SCAN+rVV10": 9.27, "r²SCAN": 9.32, "PBEsol": 9.87, "LDA": 9.58}, "static_permittivity_11": {"r²SCAN+rVV10": 7.95, "r²SCAN": 7.97, "PBEsol": 8.49, "LDA": 8.28}, "optical_permittivity_33": {"r²SCAN+rVV10": 4.81, "r²SCAN": 4.79, "PBEsol": 5.24, "LDA": 5.13}, "optical_permittivity_11": {"r²SCAN+rVV10": 4.5, "r²SCAN": 4.49, "PBEsol": 4.9, "LDA": 4.79}, "e33_C_per_m2": {"r²SCAN+rVV10": 0.91, "r²SCAN": 0.87, "PBEsol": 0.93, "LDA": 0.99}, "e31_C_per_m2": {"r²SCAN+rVV10": -0.77, "r²SCAN": -0.76, "PBEsol": -0.79, "LDA": -0.81}, "e15_C_per_m2": {"r²SCAN+rVV10": -0.56, "r²SCAN": -0.55, "PBEsol": -0.58, "LDA": -0.6}, "d33f_pm_per_V": {"r²SCAN+rVV10": 2.08, "r²SCAN": 1.99, "PBEsol": 2.26, "LDA": 2.27}, "e31f_C_per_m2": {"r²SCAN+rVV10": -1.01, "r²SCAN": -0.98, "PBEsol": -1.04, "LDA": -1.08}, "thickness_coupling_kt2_percent": {"r²SCAN+rVV10": 2.3, "r²SCAN": 2.1, "PBEsol": 2.4, "LDA": 2.6}, "C33_GPa": {"r²SCAN+rVV10": 438, "r²SCAN": 435, "PBEsol": 412, "LDA": 434}, "C11_GPa": {"r²SCAN+rVV10": 415, "r²SCAN": 413, "PBEsol": 386, "LDA": 404}, "C12_GPa": {"r²SCAN+rVV10": 177, "r²SCAN": 174, "PBEsol": 169, "LDA": 178}, "C13_GPa": {"r²SCAN+rVV10": 114, "r²SCAN": 112, "PBEsol": 112, "LDA": 118}, "C44_GPa": {"r²SCAN+rVV10": 93, "r²SCAN": 94, "PBEsol": 84, "LDA": 87}, "sound_speed_along_c_km_per_s": {"r²SCAN+rVV10": 10.16, "r²SCAN": 10.13, "PBEsol": 9.89, "LDA": 10.04}, "gap_eV": {"r²SCAN+rVV10": 3.47, "r²SCAN": 3.49, "PBEsol": 2.88, "LDA": 3.09, "HSE06": 4.28}, "lattice_constants_A": {"r²SCAN+rVV10": [3.077, 5.188], "r²SCAN": [3.081, 5.194], "PBEsol": [3.083, 5.202], "LDA": [3.059, 5.163]}, "what_explains_them_in_r²SCAN+rVV10": {"c_over_a": 1.686, "mean_u": 0.372, "least_and_most_buckling_of_a_column_A": [0.47, 0.75], "volume_per_cation_site_A3": 21.27, "density_g_per_cm3": 4.344, "by_element": {"Al": {"coordination": 4.0, "bond_A": 1.872, "bader_charge_e": 2.5, "born_charge_11_33_e": [2.55, 2.68], "shift_against_N_pm_per_MV_per_cm": 0.18, "shift_against_N_pm_per_percent_of_strain": 0.61}, "In": {"coordination": 4.0, "bond_A": 2.087, "bader_charge_e": 1.55, "born_charge_11_33_e": [2.62, 2.81], "shift_against_N_pm_per_MV_per_cm": 0.24, "shift_against_N_pm_per_percent_of_strain": 1.5}, "N": {"coordination": 3.8, "bond_A": 1.889, "bader_charge_e": -2.34, "born_charge_11_33_e": [-2.56, -2.7]}}, "mean_stress_in_the_plane_GPa": -14.7, "effective_polar_frequency_11_33_per_cm": [674, 625], "ions'_part_of_the_permittivity_33": {"linear": 4.46, "between fields of ±1 MV/cm": 4.46}, "with_the_ions_clamped": {"e33_C_per_m2": -0.66, "C33_GPa": 512}, "ions'_part_of_e33_C_per_m2": {"linear": 1.57, "between strains of ±0.5%": 1.57}}}}, "changes": {"from": "AlN with In on 16.7% of the cation sites, as a (0001) film at 0% biaxial strain", "the wurtzite phase's static permittivity along c": {"r²SCAN+rVV10": -0.51, "r²SCAN": -0.5, "PBEsol": -0.56, "LDA": -0.54, "methods_agree_on_the_sign": "yes"}, "the wurtzite phase's e33, in C/m²": {"r²SCAN+rVV10": -0.46, "r²SCAN": -0.45, "PBEsol": -0.47, "LDA": -0.46, "methods_agree_on_the_sign": "yes"}, "the wurtzite phase's d33 with its plane clamped, in pm/V": {"r²SCAN+rVV10": -1.72, "r²SCAN": -1.69, "PBEsol": -1.89, "LDA": -1.83, "methods_agree_on_the_sign": "yes"}, "the wurtzite phase's thickness coupling kt², in %": {"r²SCAN+rVV10": -3.4, "r²SCAN": -3.2, "PBEsol": -3.5, "LDA": -3.6, "methods_agree_on_the_sign": "yes"}, "the wurtzite phase's C33, in GPa": {"r²SCAN+rVV10": 77, "r²SCAN": 76, "PBEsol": 75, "LDA": 79, "methods_agree_on_the_sign": "yes"}}, "r²SCAN+rVV10_structure_of_the_wurtzite_phase": {"cell_A": [[9.231, 0.0, 0.0], [0.0, 10.659, 0.0], [0.0, 0.0, 10.375]], "fractional_positions": {"Al": "0.0015 0.0005 0.9979; 0.1642 0.2479 0.9981; 0.9991 0.1633 0.2465; 0.1622 0.4112 0.2457; 0.9957 0.0004 0.4977; 0.1601 0.2502 0.4968; 0.9985 0.1661 0.7479; 0.1591 0.4104 0.7539; 0.0030 0.5017 0.9948; 0.1613 0.7525 0.0015; 0.0020 0.6710 0.2472; 0.1623 0.9218 0.2442; 0.9981 0.5011 0.5046; 0.1567 0.7550 0.4991; 0.9976 0.6671 0.7489; 0.1586 0.9202 0.7536; 0.3302 0.9994 0.9983; 0.4996 0.2492 0.0039; 0.3305 0.1695 0.2444; 0.5029 0.4071 0.2458; 0.5042 0.2470 0.4933; 0.3303 0.1644 0.7520; 0.3288 0.4945 0.0080; 0.5002 0.7503 0.9977; 0.4994 0.9236 0.2515; 0.5066 0.7548 0.5075; 0.5027 0.9202 0.7510; 0.8341 0.2517 0.9934; 0.6693 0.1642 0.2535; 0.6725 0.9986 0.4984; 0.8343 0.2476 0.5042; 0.6682 0.1640 0.7439; 0.8376 0.4172 0.7498; 0.6676 0.5012 0.9973; 0.8390 0.7489 0.9942; 0.8397 0.9177 0.2524; 0.6713 0.4991 0.5078; 0.8364 0.7496 0.5045; 0.6732 0.6708 0.7504; 0.8373 0.9163 0.7445", "In": "0.3305 0.0020 0.5018; 0.5042 0.4070 0.7576; 0.3315 0.6689 0.2490; 0.3321 0.4954 0.4953; 0.3288 0.6732 0.7572; 0.6691 0.0005 0.0031; 0.8385 0.4141 0.2543; 0.6694 0.6714 0.2553", "N": "0.9986 0.0024 0.1817; 0.1617 0.2473 0.1817; 0.9965 0.1648 0.4336; 0.1439 0.4096 0.4264; 0.9988 0.0038 0.6820; 0.1647 0.2470 0.6842; 0.9993 0.1658 0.9322; 0.1654 0.4129 0.9371; 0.0161 0.5107 0.1763; 0.1517 0.7621 0.1801; 0.9976 0.6639 0.4339; 0.1482 0.9133 0.4252; 0.0020 0.5007 0.6886; 0.1466 0.7623 0.6803; 0.0029 0.6653 0.9312; 0.1651 0.9171 0.9370; 0.3317 0.0031 0.1865; 0.5033 0.2415 0.1866; 0.3307 0.1855 0.4260; 0.5221 0.4098 0.4293; 0.3296 0.9973 0.7046; 0.4978 0.2284 0.6742; 0.3334 0.1677 0.9379; 0.4979 0.4165 0.9576; 0.3330 0.4805 0.1902; 0.5020 0.7711 0.1734; 0.3333 0.6870 0.4534; 0.5155 0.9120 0.4321; 0.3173 0.4904 0.6944; 0.5159 0.7591 0.6868; 0.3298 0.6633 0.9620; 0.4855 0.9106 0.9297; 0.6707 0.9992 0.2055; 0.8329 0.2336 0.1760; 0.6715 0.1647 0.4373; 0.8344 0.4147 0.4571; 0.6704 0.9987 0.6854; 0.8335 0.2505 0.6877; 0.6645 0.1830 0.9251; 0.8356 0.4190 0.9355; 0.6543 0.4940 0.1748; 0.8491 0.7595 0.1765; 0.6686 0.6650 0.4572; 0.8351 0.9129 0.4376; 0.6807 0.5074 0.6879; 0.8364 0.7512 0.6865; 0.6681 0.6680 0.9354; 0.8499 0.9099 0.9257"}}, "run_times": ["one phase's search with PET-MAD, and its r²SCAN+rVV10 relaxations in our DFT code (96 atoms): 136 s on 4 vCPUs (AMD EPYC).", "one phase's search with PET-MAD, and its r²SCAN+rVV10 relaxations in our DFT code (96 atoms): 100 s on 8 vCPUs (AMD EPYC).", "one phase's r²SCAN+rVV10 relaxations in our DFT code as a clamped film, with starts and steps from PET-MAD (96 atoms): 108 s on 8 vCPUs (AMD EPYC).", "r²SCAN+rVV10 relaxations and responses to fields and strains, for 1 phase, in our DFT code (96 atoms): 48 s on one H200.", "the phases relaxed again in r²SCAN, in our DFT code, with steps from PET-MAD (96 atoms): 94 s on 8 vCPUs (AMD EPYC).", "r²SCAN relaxations and responses to fields and strains, for 1 phase, in our DFT code (96 atoms): 30 s on one H200.", "the phases relaxed again in PBEsol, in our DFT code, with steps from PET-MAD (96 atoms): 67 s on 8 vCPUs (AMD EPYC).", "PBEsol relaxations and responses to fields and strains, for 1 phase, in our DFT code (96 atoms): 29 s on one H200.", "the phases relaxed again in LDA, in our DFT code, with steps from PET-MAD (96 atoms): 69 s on 8 vCPUs (AMD EPYC).", "LDA relaxations and responses to fields and strains, for 1 phase, in our DFT code (96 atoms): 24 s on one H200.", "HSE06 single points in our DFT code, with a search for lower electronic states (96 atoms): 9 s on one H200."]}